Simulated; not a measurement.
{"material": "amorphous Nb₆₀Ti₁₉Hf₁₃Zr₈ oxide", "nominal_atomic_percent": {"Hf": 3.94, "Nb": 18.18, "O": 69.7, "Ti": 5.76, "Zr": 2.42}, "how_its_cells_were_made": "The learned potential PET-MAD-S 1.6 cooled 6 melts of about 99 atoms (starting temperature 3400 to 3800 K) at 75 to 84 K/ps, with its pressure corrected to DFT's, to 45% of their starting temperature, and then to 300 K in a few ps. VASP, in r²SCAN+rVV10 without spin, then relaxed each glass's atoms and volume at 0 K. Springs kept the hot anions from pairing. So fast a quench leaves more disorder than a real glass has, and the composition may really crystallise or unmix.", "cells": 6, "density": {"method": "The volume that VASP's r²SCAN+rVV10 gave after the learned potential's quench.", "known_error": "It was 4% from the measured density (root mean square) in 45 oxide glasses and dense films.", "g_per_cm3": 5.05}, "thermal_conductivity": {"method": "Calculated by the harmonic theory of Allen and Feldman, in r²SCAN+rVV10 without spin, by our plane-wave PAW DFT code. That relaxed each cell's atoms again at its volume, to 0.003 eV/Å, and found its force constants by perturbation theory, at 500 eV and Γ. They were interpolated to 4×4×4 wavevectors, with the long-ranged forces of the Born charges. A mode's diffusivity sums its couplings to the others by the heat flux, and we gave that sum's delta function a Gaussian's standard deviation of 1.1 to 1.2 meV, which is four spacings of the lower half of the modes. The modes have Bose–Einstein statistics, and the structure is frozen at every temperature. Anharmonicity, the long free paths of sound waves, any electrons' heat and a film's interfaces are left out.", "known_error": "It usually reads low, and it failed its check on films. For about 55 bulk oxide glasses at room temperature, it gave a median 0.8 of the measured value, and 0.65 to 1.1 for eight in ten. About a quarter of those were measured as diffusivities, which we multiplied by our own heat capacities. For 19 oxide and nitride films the median was 0.8 too, but that range was 0.5 to 1.6, and it predicted the changes between one laboratory's films no better than assuming none. In–Zn and In–Ga–Zn oxides read 0.45 to 0.75, and no oxide of Hf or Zr could be checked. Other temperatures are nearly unchecked, and the cold values can be much lower still, as Si₃N₄'s was at 100 K.", "numerical_tests": "In tests on three to fourteen oxide cells each, other k-points, a higher cutoff or HSE06 moved the value at 300 K by under 2%. Twice the atoms moved Al₂O₃'s by 2%, and SiO₂'s by −1 ± 8%. VASP's force constants, with our own sum, agreed within 3% in two cells.", "cautions": ["Some of these results are doubtful; see the notes after them."], "at_300_k_w_per_m_k": 0.847, "its_standard_error_over_the_cells": 0.02, "by_cell_at_300_k_w_per_m_k": {"1": 0.81, "2": 0.849, "3": 0.887, "4": 0.87, "5": 0.775, "6": 0.888}, "thermal_diffusivity_at_300_k_mm2_per_s": 0.365, "by_temperature_w_per_m_k": {"100 K": 0.41, "150 K": 0.575, "200 K": 0.695, "250 K": 0.782, "300 K": 0.847, "400 K": 0.93, "500 K": 0.978, "600 K": 1.01}, "notes_on_the_results": {"cautions": ["In cell 3, some interpolated modes away from Γ are imaginary, and are left out."]}}, "minimum_thermal_conductivity": {"method": "Cahill and Pohl's formula, for comparison, with the speeds of sound from Voigt's averages of VASP's r²SCAN+rVV10 elastic constants. For those a learned potential proposed how the ions follow a strain.", "known_error": "For about 75 oxides and nitrides, the value at 300 K was a median 1.0 times the measured one, and 0.7 to 1.6 for eight in ten. Such cells' Young's moduli average about a fifth under the measured ones, so the speeds are probably a tenth low.", "longitudinal_and_transverse_speeds_km_per_s": [5.02, 2.73], "at_300_k_w_per_m_k": 0.93, "at_high_temperature_w_per_m_k": 1.0}, "thermodynamics": {"method": "Our harmonic sums over the same r²SCAN+rVV10 modes of our DFT code, at constant volume.", "known_error": "They weren't checked against measurements. They leave out anharmonicity, expansion, the glass transition and the configurational entropy.", "heat_capacity_j_per_g_k": {"100 K": 0.183, "150 K": 0.282, "200 K": 0.359, "250 K": 0.416, "300 K": 0.459, "400 K": 0.515, "500 K": 0.547, "600 K": 0.567}, "vibrational_entropy_at_300_k_j_per_k_and_mole_of_atoms": 18.9, "zero_point_energy_mev_per_atom": 71.8}, "vibrations": {"method": "Our sums over the same harmonic r²SCAN+rVV10 modes and Allen–Feldman diffusivities of our DFT code, with the cells pooled. A participation ratio is 1 where all atoms share a mode's energy equally.", "known_error": "They weren't checked against measurements. In four cells of various glasses, VASP's wavenumbers agreed within about 5 cm⁻¹ (root mean square). So small a cell describes the lowest band poorly, and overstates a localised mode's participation ratio.", "columns": ["per cent of the modes", "their mean diffusivity in mm²/s", "per cent of the conductivity at 300 K", "their mean participation ratio at Γ", "per cent of the infrared intensity at Γ, by the Born charges of every cell"], "by_wavenumber_per_cm": {"0 to 50": [1.5, 0.933, 5.1, 0.16, 0.1], "50 to 100": [6.5, 0.561, 13.3, 0.28, 0.8], "100 to 150": [8.1, 0.444, 12.8, 0.35, 1.5], "150 to 200": [8.8, 0.392, 12.1, 0.43, 4.0], "200 to 250": [9.3, 0.364, 11.4, 0.45, 6.0], "250 to 300": [8.7, 0.35, 9.8, 0.44, 8.3], "300 to 350": [7.7, 0.326, 7.7, 0.43, 7.1], "350 to 400": [7.4, 0.284, 6.0, 0.39, 7.2], "400 to 450": [6.8, 0.252, 4.6, 0.36, 8.8], "450 to 500": [6.2, 0.25, 3.8, 0.31, 9.6], "500 to 550": [5.2, 0.261, 3.1, 0.28, 9.9], "550 to 600": [4.4, 0.273, 2.4, 0.24, 8.8], "600 to 650": [4.3, 0.284, 2.3, 0.26, 9.4], "650 to 700": [3.8, 0.26, 1.6, 0.25, 7.6], "700 to 750": [2.1, 0.279, 0.9, 0.26, 3.4], "750 to 800": [2.0, 0.382, 1.0, 0.25, 2.1], "800 to 850": [2.4, 0.355, 1.0, 0.23, 2.2], "850 to 900": [2.5, 0.304, 0.8, 0.19, 1.7], "900 to 950": [1.8, 0.262, 0.4, 0.15, 1.2], "950 to 1000": [0.6, 0.124, 0.1, 0.08, 0.3], "1000 to 1050": [0.1, 0.014, 0.0, null, 0.0]}}, "dielectric_response": {"method": "Perturbation theory in r²SCAN+rVV10 by our DFT code, on a shifted 2×2×2 mesh, with the ions' part from the harmonic modes at Γ. One soft mode can dominate that part in a cell, so these are medians over every cell.", "known_error": "These weren't themselves checked against measurements. In 356 oxide cells both constants were a median 2% above those of a method in VASP, whose static constant erred by about 25% against measured oxides. That one was 1.6 to 1.8 times too high for five of nine films with much La or Zr, and only 0.4 to 0.6 of the four highest measured constants, those of Nb₂O₅, SrTa₂O₆, LaLuO₃ and a bismuth borate.", "electronic_dielectric_constant": 4.86, "static_dielectric_constant": 24.8, "mean_born_charges_e": {"Hf": 5.65, "Nb": 6.18, "O": -2.54, "Ti": 4.96, "Zr": 5.57}}, "run_times": ["r²SCAN+rVV10 relaxation, perturbation theory with a field and Allen–Feldman sums in our DFT code, 6 runs (99 atoms): 549 to 679 s each on 16 vCPUs (AMD EPYC)."]}